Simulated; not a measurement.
{"formula": "GdMnO3", "space_group": "Pnma", "property": "sound speeds, the Debye temperature, and rough estimates of the thermal conductivity", "method": {"name": "Christoffel's equation for sound, starting from the crystal as relaxed in LDA", "program": "dft", "run_in": "LDA", "by_quantity": ["Debye temperature, longitudinal speed of sound, transverse speed of sound: LDA, from the elastic constants"], "in_general": "The elastic constants, from strained cells in the ground state's own method, give the speeds and the Debye temperature. Cahill's model gives the conductivity of a glass, and Slack's formula a rough one for the crystal, with no scattering calculated and the anharmonicity guessed from Poisson's ratio. In our test on 51 measured crystals, with r²SCAN's elastic constants, Slack's was typically off by a factor of 2.6, either way. The ground state's own program gives the stresses. Our own scripts fit the elastic constants to them, and apply the published formulas.", "caveats": ["The ground state's runs didn't search the filling of the open d or f shell, so a state of lower energy, perhaps with a gap, may have been missed."]}, "values": {"longitudinal_sound_speed_of_a_polycrystal_in_km/s": 5.32, "shear_sound_speed_of_a_polycrystal_in_km/s": 3.03, "Debye_mean_of_the_sound_speeds_in_km/s": 3.35, "highest_sound_speed_in_any_direction_in_km/s": 5.68, "lowest_sound_speed_in_any_direction_in_km/s": 2.57, "acoustic_impedance_of_a_polycrystal_in_MRayl": 43.7, "Debye_temperature_from_the_elastic_constants_in_K": 455, "least_lattice_thermal_conductivity_at_300_K_by_Cahill's_model_in_W/(m_K)": 1.14, "lattice_thermal_conductivity_at_300_K_by_Slack's_formula_in_W/(m_K)": null}, "structure": {"cell": {"a": 5.466, "b": 7.423, "c": 5.184}, "sites": [["Gd", "4c", 0.0669, 0.25, 0.4837], ["Mn", "4a", 0, 0, 0], ["O", "4c", 0.4783, 0.25, 0.5886], ["O", "8d", 0.2024, 0.5461, 0.699]], "relaxed_in": "LDA", "starting_structure": "a measured one from the Crystallography Open Database"}, "notes_on_the_results": {"notes": ["Sound, from the elastic constants by the DFT code's LDA: in a polycrystal 5.32 km/s lengthwise and 3.03 in shear, from a bulk modulus of 132 GPa, a shear modulus of 75.3 GPa and a density of 8.22 g/cm³. Its acoustic impedance is 43.7 MRayl.", "The three waves' speeds in km/s are 4.78, 3.58 and 2.91 along a; 5.52, 3.58 and 3.19 along b; 5.12, 3.19 and 2.91 along c. Over all directions they range from 2.57 to 5.68.", "Debye temperature: 455 K, from a mean speed of 3.35 km/s, which is over the single crystal's directions and weights the slowest waves most.", "Cahill's model gives 1.14 W/(m K) at 300 K for the conductivity that its lattice would have as a glass, which is roughly the least that it could have.", "In LDA it is a metal, whose electrons carry and scatter heat, so Slack's estimate is left out."]}, "run_times": {"this_calculation": ["LDA relaxation in a fixed cell for the elastic constants, 7 runs (20 atoms, 1,188 k-points, spin-polarised): from 3.3 min (3 steps) to 13 min (5 steps) on 16 vCPUs, summing to 53 min."]}}